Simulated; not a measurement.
{"formula": "Cu2Au3Zn4", "space_group": "C2/m", "property": "electric field gradients and quadrupole couplings", "method": {"name": "r²SCAN", "program": "dft", "known_error": "In our tests on 74 crystals, 83 quadrupole couplings of various elements lay typically 10% from the measured ones, and within 25% four times in five, though small ones can be far off."}, "notes": ["Spin–orbit coupling is left out, which can move the gradients at and beside Au. In our tests it moved some heavy elements' by next to nothing, and Bi's in Bi₂Se₃ by over half."], "caution": "Some of these results are doubtful; see the notes after them.", "structure": {"cell": {"a": 8.753, "b": 3.787, "c": 8.29, "beta": 107.89}, "sites": [["Cu", "4i", 0.3363, 0, 0.7849], ["Au", "2a", 0, 0, 0], ["Au", "4i", 0.3301, 0, 0.4244], ["Zn", "4i", 0.0066, 0, 0.3323], ["Zn", "4i", 0.3324, 0, 0.1067]], "relaxed_in": "r²SCAN", "starting_structure": "a calculated one from the Alexandria database"}, "values": {"sites": null}, "ground_state": {"method": "r²SCAN", "program": "dft", "energy_above_hull_meV_per_atom": 19, "magnetic_order": "none"}, "notes_on_the_results": {"notes": ["The gradients are for atoms at rest. Vzz is the tensor's principal value of largest size, in 10²¹ V/m², and η its asymmetry. C_Q is the size of eQVzz/h, for ¹⁹⁷Au, which has spin 3/2 and Q = +547 mb (Stone, IAEA, INDC(NDS)-0833, 2021). A site's number counts its element's sites in the structure's order. None is given as a value, since a gradient at Au didn't settle.", "The gradient at Au1 didn't settle, since its Vzz of about −0.55 changes by 0.31 on a coarser mesh of k-points.", "At Au2, Vzz = −4.94 towards a neighbouring Zn and η = 0.57, so ¹⁹⁷Au has C_Q = 65.4 MHz and its NQR line at 34.4 MHz.", "By Löwdin's projections, Au2's d orbitals hold 9.77 electrons, and dxy + dx²−y² − (dxz + dyz)/2 − dz² is 0.00, with z along the axis of Vzz. These counts move charge from anions to cations, so they compare only between sites with like neighbours, and to about 0.03 electron. A positive imbalance makes Vzz more positive, but uneven p orbitals, which aren't counted, often outweigh it.", "Vzz at other sites: Cu +2.60, Zn1 −1.43, Zn2 −2.36.", "At another element's site that isn't called unsure, a coarser mesh of k-points may change the gradient by up to a quarter, or by 0.04 × 10²¹ V/m² where it is small."]}, "run_times": {"this_property": ["r²SCAN single point with electric field gradients, 2 runs (9 atoms, 800 eV cutoff): 70 s (1,512 k-points) and 2.2 min (3,072 k-points) on 16 vCPUs (AMD EPYC).", "r²SCAN single point (9 atoms, 675 k-points): 19 s on 16 vCPUs (AMD EPYC).", "Together these used 59 vCPU-minutes."]}}